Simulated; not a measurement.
{"formula": "BaAg2SnS4", "space_group": "I222", "property": "an insulator's quasiparticle gap, as photoemission measures it", "method": {"name": "G₀W₀, starting from the crystal as relaxed in r²SCAN", "program": "dft", "settings": {"start": "PBE"}, "as_run": ["G₀W₀ from PBE, by the DFT code, on the structure that r²SCAN relaxed in the DFT code, with the screening's full dependence on frequency and without spin–orbit coupling or phonons."], "by_quantity": ["band gap, least direct gap: G₀W₀ from PBE"], "in_general": "One step of many-body perturbation theory corrects a starting functional's band edges for screened exchange and correlation. Excitons, phonons and spin–orbit coupling, which usually lower absorption edges, are left out. Started from r²SCAN it averaged 0.1 eV above 24 simple solids' measured gaps, and started from HSE06 0.3, scattering by 0.2. Those tests extrapolated the basis, where this calculation takes the DFT code's correction for it, and their errors needn't hold where compact d or f levels form a band edge. The DFT code calculates the quasiparticle levels. Our own scripts extrapolate them in k-points, apply the DFT code's correction for the incomplete basis, interpolate the corrections onto the crystal's denser bands, and for heavy atoms may estimate spin–orbit coupling from its effect in r²SCAN.", "caveats": ["One step of GW depends on its start. From PBE it usually leaves gaps too narrow, most with shallow filled d levels, or where it more than doubles PBE's gap."]}, "notes": ["G₀W₀ from PBE, by the DFT code, on the structure that r²SCAN relaxed in the DFT code, with the screening's full dependence on frequency and without spin–orbit coupling or phonons."], "caution": "Some of these results are doubtful; see the notes after them.", "structure": {"cell": {"a": 6.862, "b": 7.232, "c": 8.188}, "sites": [["Ag", "4i", 0, 0, 0.3134], ["Ba", "2b", 0.5, 0, 0], ["Sn", "2d", 0, 0.5, 0], ["S", "8k", 0.2031, 0.3088, 0.1701]], "relaxed_in": "r²SCAN", "starting_structure": "a measured one from the Crystallography Open Database"}, "values": {"band_gap_by_G₀W₀_from_PBE_in_eV": 1.52, "least_direct_gap_by_G₀W₀_from_PBE_in_eV": 2.27, "excess_of_the_least_direct_gap_over_the_band_gap_by_G₀W₀_from_PBE_in_eV": 0.74}, "notes_on_the_results": {"notes": ["Band gap by G₀W₀: 1.52 eV, indirect, from the zone-boundary point k = (0, 0, 1) to Γ. The least direct gap is 2.27 eV, at the zone-boundary point k = (0, 0, 1). Here k is in the reciprocal axes of the conventional cell.", "In PBE, G₀W₀'s two edge states lie 0.46 eV apart. With bare exact exchange in place of PBE's exchange and correlation they would lie 6.8 eV apart, so screening takes back 5.3 eV. The quasiparticles' weights Z are 0.76 at the top and 0.78 at the bottom.", "Convergence: 64 k-points, with the screening and the empty bands cut off at 100 eV, give an unconverged 1.20 eV between the final edge states. Extrapolating the mesh, from 32 and 64 points, changes that by 0.00 eV. The DFT code's own correction for the incomplete basis, taken from two further runs on that finer mesh, one without it and one with it and with the program's own choice of bands and screening cutoff, changes those states' separation by +0.33 eV. The numerical error is about ±0.25 eV, mostly from the basis. That error's share from the basis isn't measured for this crystal, but is taken as 40% of the correction, and at least 0.25 eV.", "The compact d levels of Ag converge very slowly with the basis in GW, so where they form a band edge, the gap rests on the DFT code's correction for that basis, and may be off by a few tenths of an eV. Spin–orbit coupling changes r²SCAN's gap by under 0.02 eV."], "on_the_method": {"caveats": ["The compact d levels of Ag converge very slowly with the basis in GW, so where they form a band edge, the gap rests on the DFT code's correction for that basis, and may be off by a few tenths of an eV.", "The numerical error is about ±0.25 eV, mostly from the basis. That error's share from the basis isn't measured for this crystal, but is taken as 40% of the correction, and at least 0.25 eV."], "uncertainty_of_the_calculation": {"band gap": "0.25 eV"}}}, "run_times": {"this_calculation": ["G₀W₀@PBE quasiparticle energies with their ground state (8 atoms, 32 k-points, 504 bands, 100 eV screening cutoff): 3.6 min on 4 vCPUs (AMD EPYC).", "G₀W₀@PBE quasiparticle energies with their ground state (8 atoms, 4×4×4 k-mesh, 504 bands, 100 eV screening cutoff): 16 min on 16 vCPUs (Intel Xeon).", "G₀W₀@PBE quasiparticle energies without the basis correction, with their ground state (8 atoms, 4×4×4 k-mesh, 504 bands, 100 eV screening cutoff): 31 s on 16 vCPUs (Intel Xeon).", "G₀W₀@PBE quasiparticle energies with the basis correction, with their ground state (8 atoms, 4×4×4 k-mesh, 298 bands, 100 eV screening cutoff): 39 s on 16 vCPUs (Intel Xeon).", "r²SCAN single point with band energies (8 atoms, 5×5×5 k-mesh, bands at 11 k-points): 8 s on 4 vCPUs (AMD EPYC).", "r²SCAN+SOC single point with band energies (8 atoms, 72 k-points, with a search for the band edges over many further k-points): 13 s on 16 vCPUs (AMD EPYC).", "Together these used 4.8 vCPU-hours."]}}